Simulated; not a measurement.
{"formula": "CoPtSi4", "space_group": "R-3m", "property": "optical response and colour of a metal", "method": {"name": "r²SCAN", "program": "dft", "known_error": "In our tests on 21 metals, its reflectance near 633 nm missed the measured one by 4 percentage points in the median, but by 19 to 28 in copper, TiN and AuAl₂, and in an earlier test by 38 in VN."}, "notes": ["The spectrum is that of independent particles, without local fields or spin–orbit coupling. The free electrons' damping isn't calculated, but taken as 0.1 eV. The transitions between bands are smeared by 0.1 eV, and their lifetimes, which would smooth peaks and dips, are left out.", "A reflectance is a flat surface's at normal incidence, and the colour is that of its mirror reflection in daylight. They and ε are means over polarisations. The film is free-standing and has that mean ε, and the sunlight is AM1.5G. The sphere is far smaller than the wavelength, and a value for a range is a mean over photon energy. The dip is the lowest clear local minimum from 390 to 750 nm, and its place is only rough.", "The lowest plasmon is taken as the first energy at which ε₁ rises through zero with an ε₂ under 2, or under 5 if that zero is sharp. The strongest peak of energy loss can lie far higher. Over 8 eV ε₁ often grazes zero, so the plasmon can be many eV wide, and another zero could have counted. Its energy hasn't been tested against measurement."], "values": {"unscreened_plasma_energy_of_free_electrons_eV": 4.91, "least_unscreened_plasma_energy_over_polarisations_eV": 4.21, "polarisation_of_plasmon_and_onset": "across c", "lowest_plasmon_eV": 21.41, "interband_onset_eV": null, "reflectance_percent": {"450 nm": 35, "550 nm": 35, "633 nm": 35, "650 nm": 36}, "permittivity_at_633_nm": {"ε1": 3.0, "ε2": 8.6}, "dip_in_reflectance": {"wavelength_nm": 610, "reflectance_percent": 34}, "interband_ε2": {"0.5 eV": 56, "0.75 eV": 46, "1 eV": 19, "1.25 eV": 12, "1.5 eV": 9.9, "2 eV": 8.3, "3 eV": 11, "5 eV": 14}, "colour_CIELAB": {"L*": 66, "a*": 0, "b*": -1, "C*": 1}, "sunlight_absorbed_by_an_opaque_piece_percent": 48, "daylight_through_a_10_nm_film_percent": 42, "width_of_hyperbolic_range_eV": 0.0, "absorption_of_a_small_sphere_in_water_um2_per_um3": {"400 to 700 nm": 14, "700 to 1350 nm": 10}, "mean_interband_ε2_from_800_to_2500_nm": 27}, "structure": {"cell": {"a": 3.861, "c": 19.682}, "sites": [["Co", "3a", 0, 0, 0], ["Pt", "3b", 0, 0, 0.5], ["Si", "6c", 0, 0, 0.1146], ["Si", "6c", 0, 0, 0.3699]], "relaxed_in": "r²SCAN", "starting_structure": "a guess, made by putting other elements into another crystal's structure, and relaxing or resizing it with learned potentials"}, "ground_state": {"method": "r²SCAN", "program": "dft", "energy_above_hull_meV_per_atom": 0, "magnetic_order": "none"}, "notes_on_the_results": {"notes": ["The free electrons' plasma energy is 4.91 eV (5.2 across c and 4.2 along c). The plasmon is given for light polarised across c, where the crystal conducts best. That polarisation's ε₁ first rises through zero at 1.81 eV, but with an ε₂ of 7.9 that is too damped to count as a plasmon. The lowest zero that is sharp, or has little loss, is the plasmon at 21.41 eV.", "Up to 8 eV, the mean ε₂ of the transitions between bands has local peaks of 59 at 0.6 eV, 14 at 3.7 eV and 12 at 6.4 eV. For light polarised across c, the ε₂ of the transitions between bands is already over 1 at 0.3 eV, the lowest energy that is looked at, so no onset is given. A clear window, in which it stays under 1 just above the plasmon, is looked for only where the plasmon lies under 5 eV.", "At 633 nm, depending on the polarisation, it reflects 33% across c and 38% along c, a contrast of 5 points.", "Between 0.5 and 5 eV, a small sphere of it in water absorbs with its most prominent peak at 1.71 eV, where its cross-section for each volume is 18 μm² per μm³ and ε is −1.4 + 8.2i for the polarisation that absorbs most. By 5 eV that cross-section has risen further, to 34. The sphere's plasmon needs ε₁ near −3.5 and a small ε₂.", "From 1.57 eV to 1.80 eV, ε₁ is negative for one polarisation and positive for another, and that is the widest of several such stretches. But to count as hyperbolic it has to be larger in size than ε₂ in both, and no such range is 0.05 eV wide. Within that stretch it comes nearest at 1.72 eV, where ε is −1.3 + 8.2i across c and 1.9 + 12i along c."]}, "run_times": {"this_property": ["r²SCAN single point with independent-particle optics (6 atoms, 864 k-points, 37 empty bands, k·p interpolation between the k-points): 7.8 min on 4 vCPUs (AMD EPYC)."]}}